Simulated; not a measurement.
{"stack_from_the_bottom_up": "ZrN(001) | W(110)", "subject": "The electrical resistance and the adhesion of a clean, sharp join of two conductors, as at the floor of a via in a chip's wiring.", "series": ["Sharp joins with ZrN(001) (what changes is the other conductor, and with it the match of the lattices)", "Sharp joins with W(110) (what changes is the other conductor, and with it the match of the lattices)"], "method": {"structure": "Plane-wave PAW r²SCAN in our DFT code, at 0 K, with a smooth cutoff centred on 510 eV and no spin–orbit coupling. The slab has 70 atoms and 42 Å², with vacuum beyond it and a dipole correction. Its crystals share one plane lattice, at which each bulk was relaxed along the normal. Each lead's outer planes keep that bulk's spacing, and the upper ones move as one block. The rest was relaxed with 18 k-points in the plane and 0.2 eV of Gaussian smearing, without spin.", "search": "The learned potentials PET-MAD-XS and PET-MAD proposed forms, in 360 relaxations and short anneals. Those varied each crystal's translation and twin, and the number of each lead's atoms at its face (by whole formula units), which come from or go to its bulk. 2 of 2 independent searches ended within 0.01 J/m² of PET-MAD's lowest. r²SCAN relaxed 3 forms, and the lowest that kept both leads' crystals whole is given. The faces, their terminations and orientation, and the repeat were chosen, and not searched. The interfaces were kept sharp, so mixing and reaction weren't tried.", "resistance": "Landauer transmission at zero bias between two semi-infinite perfect crystals, from plane-wave PAW DFT in our DFT code, in r²SCAN, PBEsol, LAK (the meta-GGA of Lebeda, Aschebrock and Kümmel) and PBEsol+SOC (with spin–orbit coupling), all on one structure. The junction's potential comes from a slab of 140 atoms, with about 15 Å or more of each crystal, k-points that span 38 Å or more, a Gaussian smearing of 0.1 eV and no search for lower electronic states. Each crystal's potential comes from a bulk run of its own. The plane waves fade out smoothly around 510 eV in r²SCAN, 480 eV in PBEsol, 570 eV in LAK and 480 eV in PBEsol+SOC. The conductance per area, G, is averaged over the electrons' energies at 300 K, with the atoms at rest, and is summed over 102 inequivalent k-points in r²SCAN, on a fixed mesh of 20×10. With G₁ and G₂ the perfect crystals' ballistic conductances, the specific resistance is 1/G − (1/G₁ + 1/G₂)/2, a formula that takes the arriving electrons' directions to be randomised. 1 fΩ m² is 10⁻¹⁵ Ω m².", "adhesion": "The work of adhesion parts two materials. A bare lead is left with a perfect, pure face, for which any atoms come from or go to its bulk. Each half keeps the stack's plane lattice, and was shaken and relaxed by r²SCAN, with no search for reconstructions. The energies are single points with 44 k-points and 0.15 eV of smearing, extrapolated to none, each with a search for lower electronic states, which tries other magnetic orders in r²SCAN only. PBEsol and RPBE use r²SCAN's structures, scaled evenly to their own mean volume of the two leads."}, "checks_and_errors": {"resistance": "This method missed its lab check. On sharp joins of 27 pairs of elemental metals, the main method differed from the resistances measured in cold, mostly sputtered multilayers by a factor of 1.8 on average, with 16 too high, and several off by over threefold. A magnet counted by a quarter of the sum of its two spins' resistances. Without the 4 pairs that mix most in those samples the mean factor was 1.6. Where two pairs' measurements differ by over 75%, it ordered them rightly 83% of the time. Through a layer of h-BN it was many orders of magnitude under the one measurement, whose transferred sheet may not have been in clean contact. We found no usable measurement for a conducting liner, a residue or a compound's join. As a second code, SIESTA with TBtrans repeated 88 of our smaller junctions in PBEsol, on the same structures and by the same formula. Of those, 53 had a liner or residue, and 81 were drawn at random. It gave no result on 2 more. It hadn't finished 2 more. Our DFT code's whole resistance differed from SIESTA's by a median 1.9%, and by at most 17%.", "adhesion": "Works of adhesion missed our lab check, on 12 similar pairs, nearly all with Cu. Clean cells at 0 K differed from the measurements, most of which were made hot, by 99% of their size on average (10 too high).", "our_tests_of_these_stacks": "In 12 stacks, longer leads with refined k-points moved the resistance by under 4%, but by 9% through graphene. In eight, denser k-points moved the work by under 1%. Relaxing 4 Å more of each lead moved the work by up to 3%, and the resistance by up to 4% in six joins and by 5, 9 and 21% through three crystalline films. In 12 joins drawn at random, a search of twice the effort from another seed found a form over 0.01 J/m² lower once, by 0.02 J/m². Another orientation can change both values far more. ", "limits": "A real join is often rough, mixed or contaminated. A small repeat has no widely spaced misfit dislocations, and fixes the crystals' orientation and strain."}, "layers_in_r²SCAN": {"lower ZrN": {"crystal": "rock salt", "surface_cells": 4, "principal_strains_in_the_plane_percent": [1.8, -1.1], "strain_along_the_normal_percent": -0.1}, "upper W": {"crystal": "bcc", "surface_cells": 6, "principal_strains_in_the_plane_percent": [1.2, -1.8], "strain_along_the_normal_percent": 0.2, "least_angle_between_its_closest_rows_of_metal_atoms_and_those_of_the_crystal_below_deg": 11}, "atoms_added_to_the_lower_and_the_upper_lead's_perfect_face": [0, 0]}, "resistance": {"by_method": {"r²SCAN": {"specific_resistance_fOhm_m2": 3.17, "conductance_per_fOhm_m2": 0.2346, "perfect_crystal's_ballistic_conductance_per_fOhm_m2": {"lower ZrN": 1.06, "upper W": 0.813}, "percent_of_channels_reflected": {"lower ZrN": 77.8, "upper W": 71.1}, "percent_that_must_reflect_for_want_of_a_channel_at_the_same_wavevector_of_this_cell": {"lower ZrN": 35.0, "upper W": 16.0}, "change_in_the_resistance_on_every_other_k_point_percent": -4.1}, "PBEsol": {"specific_resistance_fOhm_m2": 2.71, "conductance_per_fOhm_m2": 0.2667, "perfect_crystal's_ballistic_conductance_per_fOhm_m2": {"lower ZrN": 1.05, "upper W": 0.892}, "percent_of_channels_reflected": {"lower ZrN": 74.7, "upper W": 70.1}, "percent_that_must_reflect_for_want_of_a_channel_at_the_same_wavevector_of_this_cell": {"lower ZrN": 30.0, "upper W": 17.0}, "change_in_the_resistance_on_every_other_k_point_percent": 2.2}, "LAK": {"specific_resistance_fOhm_m2": 3.99, "conductance_per_fOhm_m2": 0.1935, "perfect_crystal's_ballistic_conductance_per_fOhm_m2": {"lower ZrN": 1.06, "upper W": 0.712}, "percent_of_channels_reflected": {"lower ZrN": 81.7, "upper W": 72.8}, "percent_that_must_reflect_for_want_of_a_channel_at_the_same_wavevector_of_this_cell": {"lower ZrN": 41.0, "upper W": 12.0}, "change_in_the_resistance_on_every_other_k_point_percent": -0.8}, "PBEsol+SOC": {"specific_resistance_fOhm_m2": 2.74, "conductance_per_fOhm_m2": 0.2583, "perfect_crystal's_ballistic_conductance_per_fOhm_m2": {"lower ZrN": 1.05, "upper W": 0.762}, "percent_of_channels_reflected": {"lower ZrN": 75.3, "upper W": 66.1}, "percent_that_must_reflect_for_want_of_a_channel_at_the_same_wavevector_of_this_cell": {"lower ZrN": 38.0, "upper W": 14.0}, "change_in_the_resistance_on_every_other_k_point_percent": -1.0}}, "range_across_methods_as_percent_of_their_mean": 40.5, "what_it_adds_to_a_via_of_10_by_10_nm_in_r²SCAN_ohm": 31.7, "specific_resistance_if_the_join_scattered_every_electron_at_random_from_r²SCAN's_leads_fOhm_m2": 1.09}, "adhesion": {"lower ZrN | upper W": {"work_of_adhesion_J_m2": {"r²SCAN": 2.58, "PBEsol": 2.61, "RPBE": 1.96}, "work_functions_of_the_parted_faces_in_r²SCAN_eV": {"lower half": 2.15, "upper half": 4.83}}}, "with_copper_for_comparison": {"ZrN(001) | Cu(111)": {"specific_resistance_fOhm_m2": {"r²SCAN": 1.94, "PBEsol": 1.82, "LAK": 1.97}, "work_of_adhesion_J_m2": {"r²SCAN": 1.6, "PBEsol": 1.58, "RPBE": 0.95}}, "Cu(111) | W(110)": {"specific_resistance_fOhm_m2": {"r²SCAN": 3.02, "PBEsol": 2.52, "LAK": 4.1, "PBEsol+SOC": 2.96}, "work_of_adhesion_J_m2": {"r²SCAN": 3.84, "PBEsol": 4.06, "RPBE": 3.1}}}, "bonds_and_charges_in_r²SCAN": {"lower ZrN | upper W": {"spacing_of_the_two_first_layers_A": 2.55, "their_ranges_of_heights_A": [0.45, 0.66], "pairs_of_the_two_materials": {"N-W": {"shortest_A": 2.25, "within_2.59_A": {"per_nm2": 7.1, "mean_A": 2.44}}, "Zr-W": {"shortest_A": 2.65, "within_3.48_A": {"per_nm2": 30.7, "mean_A": 3.08}}}, "atoms_at_the_interface": {"lower ZrN": {"N": {"atoms": 4, "mean_bader_charge_e": -1.85}, "Zr": {"atoms": 4, "mean_bader_charge_e": 1.9}}, "upper W": {"W": {"atoms": 6, "mean_bader_charge_e": -0.14}}}}, "the leads' deeper relaxed planes": {"lower ZrN": {"N": {"atoms": 8, "mean_bader_charge_e": -1.95}, "Zr": {"atoms": 8, "mean_bader_charge_e": 2.03}}, "upper W": {"W": {"atoms": 12, "mean_bader_charge_e": 0.02}}}, "net_bader_charge_e_per_nm2": {"lower ZrN": 1.6, "upper W": -1.6}}, "structure": {"about": "The relaxed slab. Its first 16 atoms and its next 12 are perfect crystal, which the lower and the upper lead continue.", "cell_A": [[4.5338, 0.0, 0.0], [0.0, 9.3394, 0.0], [0.0, 0.0, 34.0]], "atoms_A": [["N", 2.267, 0.0, 8.79], ["N", 0.0, 2.335, 8.79], ["N", 2.267, 4.67, 8.79], ["N", 0.0, 7.005, 8.79], ["Zr", 0.0, 0.0, 8.79], ["Zr", 2.267, 2.335, 8.79], ["Zr", 0.0, 4.67, 8.79], ["Zr", 2.267, 7.005, 8.79], ["N", 0.0, 0.0, 6.5], ["N", 2.267, 2.335, 6.5], ["N", 0.0, 4.67, 6.5], ["N", 2.267, 7.005, 6.5], ["Zr", 2.267, 0.0, 6.5], ["Zr", 0.0, 2.335, 6.5], ["Zr", 2.267, 4.67, 6.5], ["Zr", 0.0, 7.005, 6.5], ["W", 2.266, 3.902, 25.002], ["W", -0.001, 2.345, 25.002], ["W", 2.266, 0.789, 25.002], ["W", -0.001, 8.572, 25.002], ["W", 2.266, 7.015, 25.002], ["W", -0.001, 5.458, 25.002], ["W", 2.266, 5.458, 27.247], ["W", -0.001, 3.902, 27.247], ["W", 2.266, 2.345, 27.247], ["W", -0.001, 0.789, 27.247], ["W", 2.266, 8.572, 27.247], ["W", -0.001, 7.015, 27.247], ["N", -0.001, 0.035, 15.622], ["N", 2.266, 2.336, 15.682], ["N", 0.0, 4.633, 15.631], ["N", 2.267, 7.003, 15.5], ["Zr", 2.266, 0.044, 15.747], ["Zr", -0.001, 2.334, 15.72], ["Zr", 2.266, 4.627, 15.746], ["Zr", -0.001, 7.004, 15.945], ["N", 2.266, -0.007, 13.387], ["N", -0.001, 2.335, 13.388], ["N", 2.266, 4.676, 13.388], ["N", -0.001, 7.005, 13.367], ["Zr", -0.001, 9.32, 13.391], ["Zr", 2.266, 2.334, 13.403], ["Zr", 0.0, 4.688, 13.393], ["Zr", 2.266, 7.005, 13.404], ["N", -0.001, -0.001, 11.118], ["N", 2.266, 2.335, 11.128], ["N", 0.0, 4.67, 11.119], ["N", 2.266, 7.004, 11.091], ["Zr", 2.266, 0.0, 11.058], ["Zr", 0.0, 2.335, 11.063], ["Zr", 2.267, 4.669, 11.059], ["Zr", 0.0, 7.004, 11.033], ["W", 2.266, 8.472, 18.399], ["W", -0.001, 7.015, 18.599], ["W", 2.265, 5.558, 18.395], ["W", -0.001, 4.043, 18.088], ["W", 2.266, 2.342, 17.935], ["W", -0.001, 0.649, 18.102], ["W", 2.266, 0.81, 20.433], ["W", -0.002, 8.62, 20.58], ["W", 2.266, 7.015, 20.635], ["W", -0.001, 5.41, 20.579], ["W", 2.265, 3.881, 20.428], ["W", -0.001, 2.346, 20.331], ["W", 2.265, 2.346, 22.711], ["W", -0.002, 0.815, 22.733], ["W", 2.265, 8.592, 22.768], ["W", -0.001, 7.015, 22.792], ["W", 2.266, 5.438, 22.767], ["W", -0.001, 3.876, 22.732]]}, "run_times": ["r²SCAN relaxation of a bulk crystal, in our DFT code (2 atoms): 6 s on 16 vCPUs (AMD EPYC).", "r²SCAN relaxation of a bulk crystal, in our DFT code (1 atoms): 4 s on 8 vCPUs (AMD EPYC).", "r²SCAN relaxation of the bulk crystals on their common plane lattice, in our DFT code (2 atoms): 66 s on 16 vCPUs (Intel Xeon).", "search for the stack's forms with the learned potentials PET-MAD-XS and PET-MAD, 2 runs (70 atoms): 291 to 329 s each on 16 vCPUs (AMD EPYC, Intel Xeon).", "r²SCAN relaxation of the stack, in our DFT code, 3 runs (68 to 70 atoms): 230 to 321 s each on 16 vCPUs (AMD EPYC, Intel Xeon).", "r²SCAN single point of a strained bulk crystal, in our DFT code (1 atoms): 70 s on 16 vCPUs (Intel Xeon).", "r²SCAN single point, in our DFT code, 3 runs (30 to 70 atoms): 358 to 2,646 s each on 16 vCPUs (AMD EPYC, Intel Xeon).", "r²SCAN relaxation of one of the parted halves, in our DFT code, 2 runs (30 to 40 atoms): 53 to 64 s each on 16 vCPUs (Intel Xeon).", "PBEsol relaxation of a bulk crystal, in our DFT code, 2 runs (1 to 2 atoms): 8 to 11 s each on 16 vCPUs (AMD EPYC, Intel Xeon).", "PBEsol single point, in our DFT code, 3 runs (30 to 70 atoms): 144 to 456 s each on 16 vCPUs (AMD EPYC).", "RPBE relaxation of a bulk crystal, in our DFT code, 2 runs (1 to 2 atoms): 7 to 16 s each on 16 vCPUs (AMD EPYC, Intel Xeon).", "RPBE single point, in our DFT code, 3 runs (30 to 70 atoms): 169 to 958 s each on 16 vCPUs (AMD EPYC, Intel Xeon).", "r²SCAN transmission in our DFT code (140 atoms): 559 s on 32 vCPUs (AMD EPYC).", "PBEsol transmission in our DFT code (140 atoms): 850 s on 32 vCPUs (Intel Xeon).", "LAK transmission in our DFT code (140 atoms): 1,915 s on 32 vCPUs (Intel Xeon).", "PBEsol+SOC transmission in our DFT code (140 atoms): 244 s on one H100."]}